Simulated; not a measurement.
{"formula": "Sr3USc2As6", "space_group": "C2/m", "property": "electric field gradients and quadrupole couplings", "method": {"name": "r²SCAN+rVV10", "program": "dft", "known_error": "In our tests on 74 crystals, 83 quadrupole couplings of various elements lay typically 10% from the measured ones, and within 25% four times in five, though small ones can be far off."}, "notes": ["The gradients are for atoms at rest. Vzz is the tensor's principal value of largest size. A coupling is the size of eQVzz/h, for the isotope's tabulated quadrupole moment Q (Stone, IAEA, INDC(NDS)-0833, 2021). A site's number counts its element's sites in the structure's order.", "Spin–orbit coupling is left out, which can move the gradients at and beside U. In our tests it moved some heavy elements' by next to nothing, and Bi's in Bi₂Se₃ by over half.", "The remaining notes are on the crystal's structure and ground state.", "With spin–orbit coupling a gap in r²SCAN+rVV10 is usually too narrow, so it needn't be nearer the real one than the gap without."], "caution": "The crystal's structure or ground state is in some doubt; see the notes after the results.", "structure": {"cell": {"a": 7.103, "b": 12.297, "c": 7.407, "beta": 108.59}, "sites": [["Sr", "2a", 0, 0, 0], ["Sr", "4g", 0, 0.3314, 0], ["U", "2d", 0, 0.5, 0.5], ["Sc", "4h", 0, 0.1663, 0.5], ["As", "4i", 0.2417, 0, 0.7105], ["As", "8j", 0.2345, 0.3355, 0.7107]], "relaxed_in": "r²SCAN+rVV10", "starting_structure": "a calculated one from the Alexandria database"}, "values": {"sites": {"Sr1": {"Vzz_1e21_V_per_m2": -2.7, "asymmetry": 0.16, "isotope": "87Sr", "quadrupole_coupling_size_MHz": 19.9, "highest_NQR_line_MHz": 3.31}, "Sr2": {"Vzz_1e21_V_per_m2": -2.34, "asymmetry": 0.03, "isotope": "87Sr", "quadrupole_coupling_size_MHz": 17.3, "highest_NQR_line_MHz": 2.88}, "U": {"Vzz_1e21_V_per_m2": null}, "Sc": {"Vzz_1e21_V_per_m2": 0.24, "asymmetry": 0.1, "isotope": "45Sc", "quadrupole_coupling_size_MHz": 1.29, "highest_NQR_line_MHz": 0.276}, "As1": {"Vzz_1e21_V_per_m2": -2.85, "asymmetry": 0.3, "Vzz_axis": "towards a neighbouring U", "isotope": "75As", "quadrupole_coupling_size_MHz": 21.5, "highest_NQR_line_MHz": 10.9}, "As2": {"Vzz_1e21_V_per_m2": -2.83, "asymmetry": 0.24, "Vzz_axis": "towards a neighbouring U", "isotope": "75As", "quadrupole_coupling_size_MHz": 21.3, "highest_NQR_line_MHz": 10.7}}}, "ground_state": {"method": "r²SCAN+rVV10", "program": "dft", "energy_above_hull_meV_per_atom": 53, "magnetic_order": "none"}, "notes_on_the_results": {"notes": ["In 10²¹ V/m², Vzz comes out as +6.59 (asymmetry 0.15) at U. That isn't given as a value, since the f shell may be partly filled, and this calculation can't be relied on for which of its orbitals are filled.", "By Löwdin's projections, As1's p orbital along the axis of Vzz holds 1.26 electrons, and the two across it 1.32 each on average; As2's p orbital along the axis of Vzz holds 1.27 electrons, and the two across it 1.32 each on average. These counts move charge from anions to cations, so they compare only between sites with like neighbours, and to about 0.03 electron. In our tests an imbalance of under 0.2 electron followed the gradient poorly.", "The remaining notes are on the crystal's structure and ground state.", "At its size, the gap in r²SCAN+rVV10 is typically 20 to 40% too narrow, by our tests, and can be under half the real one."]}, "run_times": {"this_property": ["r²SCAN+rVV10 single point with electric field gradients (12 atoms, 135 k-points): 23 s on 16 vCPUs (Intel Xeon).", "r²SCAN+rVV10 single point (12 atoms, 135 k-points): 15 s on 16 vCPUs (AMD EPYC).", "Together these used 10 vCPU-minutes."]}}